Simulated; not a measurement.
{"formula": "MgGe2Se3", "space_group": "Immm", "property": "Seebeck coefficient against doping and temperature", "of": {"carriers": "electrons"}, "method": {"name": "Boltzmann equation at a constant relaxation time, on HSE06's bands with spin–orbit coupling, as our own script fitted them to its levels and r²SCAN's", "program": "The DFT code and BoltzTraP2 26.3.1", "known_error": "In our tests on 16 doped crystals with gaps under 1 eV in r²SCAN, it missed 66 measured coefficients by 20 μV/K in the median, and nine in ten by under 70."}, "notes": ["BoltzTraP2 interpolated the bands from 762 k-points that symmetry leaves distinct, and misses further points near the edges by about 3 meV.", "Each mass is that of one parabolic band with as many electrons and the same conductivity or Seebeck coefficient. Those are of the electrons alone, and count the undoped crystal's own among them.", "The values without an axis are for grains of all orientations side by side.", "While one sign of carrier conducts, the coefficient depends on how the relaxation time changes with energy, and not on its length. The second set of values has scattering in proportion to the density of states, which in doped crystals missed measurements by more, nearly always falling short, and sometimes had the wrong sign.", "The highest power factor is sought among the dopings of 10¹⁷ to 10²¹ per cm³ that give the coefficient the carriers' own sign, and leave the Fermi level within 0.5 eV of the gap.", "Doping only moves the Fermi level in the static crystal's bands, which is crude at 10²¹ per cm³. Phonon drag and polarons are left out, and whether the crystal can be so doped or so heated isn't calculated."], "caution": "Some of these results are doubtful; see the notes after them.", "values": {"net_doping_per_cm3": [1e+18, 1e+19, 1e+20, 1e+21], "seebeck_coefficient_microvolt_per_K": {"300 K": [-423, -247, -136, -47], "600 K": [-591, -397, -223, -89], "900 K": [-590, -473, -284, -126]}, "seebeck_coefficient_with_scattering_by_density_of_states_microvolt_per_K": {"300 K": [-312, -130, -32, -12], "600 K": [-446, -253, -100, -35], "900 K": [-354, -338, -163, -56]}, "seebeck_coefficient_by_axis_microvolt_per_K": {"a": {"300 K": [-422, -248, -143, -59], "600 K": [-610, -417, -246, -110], "900 K": [-589, -503, -315, -153]}, "b": {"300 K": [-426, -249, -134, -42], "600 K": [-586, -392, -216, -80], "900 K": [-590, -462, -273, -113]}, "c": {"300 K": [-396, -225, -151, -67], "600 K": [-617, -426, -263, -123], "900 K": [-592, -522, -335, -167]}}, "conductivity_over_relaxation_time_1e18_per_ohm_m_s": {"300 K": [0.19, 1.8, 16, 110], "600 K": [0.15, 1.5, 14, 110], "900 K": [0.14, 1.3, 12, 100]}, "conductivity_over_relaxation_time_by_axis_1e18_per_ohm_m_s": {"a": {"300 K": [0.057, 0.55, 4.8, 48], "600 K": [0.05, 0.49, 4.8, 47], "900 K": [0.054, 0.48, 4.7, 46]}, "b": {"300 K": [0.46, 4.4, 40, 260], "600 K": [0.37, 3.7, 34, 240], "900 K": [0.34, 3.0, 29, 220]}, "c": {"300 K": [0.043, 0.39, 3.0, 38], "600 K": [0.034, 0.34, 3.3, 38], "900 K": [0.041, 0.35, 3.5, 39]}}, "undoped_seebeck_coefficient_microvolt_per_K": {"600 K": -60, "900 K": -47}, "undoped_seebeck_coefficient_with_scattering_by_density_of_states_microvolt_per_K": {"600 K": 289, "900 K": 285}, "undoped_seebeck_coefficient_by_axis_microvolt_per_K": {"a": {"600 K": 43, "900 K": 81}, "b": {"600 K": -116, "900 K": -98}, "c": {"600 K": 229, "900 K": 110}}, "undoped_conductivity_over_relaxation_time_1e18_per_ohm_m_s": {"600 K": 0.0018, "900 K": 0.064}, "undoped_conductivity_over_relaxation_time_by_axis_1e18_per_ohm_m_s": {"a": {"600 K": 0.00065, "900 K": 0.028}, "b": {"600 K": 0.0042, "900 K": 0.14}, "c": {"600 K": 0.00059, "900 K": 0.023}}, "undoped_carriers_of_each_sign_per_cm3": {"600 K": 6000000000000000.0, "900 K": 2.4e+17}, "fermi_level_above_the_conduction_band_bottom_eV": {"300 K": [-0.05, 0.02, 0.11, 0.29], "600 K": [-0.19, -0.07, 0.07, 0.28], "900 K": [-0.36, -0.18, 0.0, 0.25]}, "conductivity_mass_in_electron_masses": {"300 K": [0.15, 0.16, 0.18, 0.25], "600 K": [0.19, 0.19, 0.2, 0.26], "900 K": [0.22, 0.22, 0.23, 0.28]}, "seebeck_mass_in_electron_masses": {"300 K": [0.58, 0.66, 1.1, 1.6], "600 K": [1.1, 1.1, 1.3, 1.6], "900 K": [1.3, 1.3, 1.4, 1.6]}, "highest_power_factor_over_relaxation_time_1e10_W_per_m_K2_s": {"300 K": 32, "600 K": 93, "900 K": 160}, "doping_at_that_power_factor_per_cm3": {"300 K": 2e+20, "600 K": 5e+20, "900 K": 8e+20}, "seebeck_coefficient_at_that_power_factor_microvolt_per_K": {"300 K": -105, "600 K": -127, "900 K": -139}, "gap_of_these_bands_eV": 0.88}, "structure": {"cell": {"a": 3.962, "b": 5.588, "c": 11.849}, "sites": [["Mg", "2a", 0, 0, 0], ["Ge", "4i", 0, 0, 0.335], ["Se", "2d", 0.5, 0, 0.5], ["Se", "4j", 0.5, 0, 0.1613]], "relaxed_in": "r²SCAN", "starting_structure": "a calculated one from the Alexandria database"}, "ground_state": {"method": "r²SCAN", "program": "dft", "energy_above_hull_meV_per_atom": 106, "magnetic_order": "none"}, "notes_on_the_results": {"notes": ["The bands are r²SCAN's, corrected by a fit to HSE06's own levels at 51 k-points. Near the edges the fit misses a point that is left out of it by about 5 meV, on average.", "The bands have a gap of 0.88 eV, against a gap of 0.67 eV in r²SCAN with spin–orbit coupling. HSE06 was made self-consistent on a thin k-mesh, which can widen a narrow gap by about 0.05 eV.", "Within 0.3 eV of their bottom, the conduction bands have minima at the zone-boundary point k = (0.5, 0.5, 0) (2 valleys), at a point near k = (0, 0.56, 0.21) (4 valleys, 0.08 eV higher), at a point near k = (0.33, 0, 1) (2 valleys, 0.12 eV higher), at Γ (one valley, 0.15 eV higher) and further off at other points. Here k is in the reciprocal axes of the conventional cell. Valleys with a barrier of under 15 meV between them count as one.", "The undoped crystal's own electrons and holes change the coefficient by 10 μV/K or more up to 10¹⁸ per cm³ at 900 K, and the second set's often at heavier doping and lower temperature too. Those values hang on the gap, and on giving electrons and holes the same relaxation time.", "The undoped values hang on the gap, and the coefficient above all on the assumption that electrons and holes have the same relaxation time. At 600 and 900 K the two sets disagree even in its sign, so the bands alone don't settle it. At 600 K they hold only for a perfect crystal, since a real one's defects can outnumber so few carriers. At 300 K the gap is too wide for the sums to give them.", "The remaining notes are on the crystal's structure and ground state.", "At its size, the gap in r²SCAN is typically 20 to 40% too narrow, by our tests, and can be under half the real one."]}, "run_times": {"this_property": ["r²SCAN+SOC single point with band energies, 9 runs (6 atoms, 144 k-points): from 11 s (bands at 17 k-points) to 29 s (bands at 133 k-points) on 16 vCPUs (Intel Xeon), summing to 3.2 min.", "r²SCAN+SOC single point with band energies, 2 runs (6 atoms, 144 k-points, bands at 12 k-points): 22 to 28 s each on 4 vCPUs (Intel Xeon).", "Gaussian-process model of a hybrid's correction to the bands, 3 runs: 2 to 3 s each on 4 vCPUs (AMD EPYC), summing to 7 s.", "HSE06+SOC single point with band energies, 2 runs (6 atoms, 36 k-points, light settings): 60 s (bands at 17 k-points) and 90 s (bands at 22 k-points) on 16 vCPUs (Intel Xeon).", "BoltzTraP2, band interpolation and Boltzmann transport (6 atoms, 6 bands, 762 irreducible k-points): 38 s on 4 vCPUs (AMD EPYC).", "BoltzTraP2, band interpolation and search for valleys (6 atoms, 6 bands, 762 irreducible k-points): 29 s on 4 vCPUs (AMD EPYC).", "Together these used 99 vCPU-minutes."]}}